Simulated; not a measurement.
{"formula": "Ca6O5F", "space_group": "C2/m", "property": "orbital make-up of the electronic states", "method": {"name": "r²SCAN, with Löwdin's projections of the states", "program": "our DFT code", "known_error": "In our tests on 61 crystals, our DFT code and VASP agreed within 0.05 eV on a centre and 1 point on a share nine times in ten, but another choice of orbitals often changes a share by 10 to 60% of itself, and typically moves a centre by 0.1 eV, or by 0.3 for an early metal's d and 0.7 for a metal's p."}, "notes": ["Our DFT code projects the states on free atoms' orbitals, made orthogonal by Löwdin's method, and our own script averages over energy, so counts and shares are approximate.", "A shell's centre is the mean energy of the middle 80% of its filled states, over all its element's atoms, and its marks are the means around their 10% and 90% points. Its count includes its share of the bonds, so a formally empty shell has one too.", "Energies are from the Fermi level, and states are counted down to −12 eV. A shell may have gaps between its marks, so its centre is a mean and needn't be a level. Weight in a distant band can pull a mark far out, and the centre too.", "Densities of states are of both spins, and are converged to about 5%, except beside narrow peaks and in dips. Those at the Fermi level are averaged over about 0.1 eV, so beside a steep edge they take in its tail.", "The rest of the states lies in shells that aren't named, such as most elements' outer s, or in no orbital, as between the atoms. Most metals' empty p shells aren't projected on, so their neighbours' counts and shares take in part of that weight.", "The empty d shell of Ca is projected on for the shares, and not for the counts.", "The d shell of Ca is wide enough to take in part of the neighbours' states, so its weight at the Fermi level can be too high."], "caution": "Some of these results are doubtful; see the notes after them.", "structure": {"cell": {"a": 5.886, "b": 10.188, "c": 5.882, "beta": 109.52}, "sites": [["Ca", "4i", 0.2409, 0, 0.7588], ["Ca", "8j", 0.2419, 0.1727, 0.2445], ["O", "2a", 0, 0, 0], ["O", "4g", 0, 0.3353, 0], ["O", "4h", 0, 0.167, 0.5], ["F", "2d", 0, 0.5, 0.5]], "relaxed_in": "r²SCAN", "starting_structure": "a calculated one from the Alexandria database"}, "values": {"filled_shells": {"O 2p": {"electrons_per_atom": 5.4, "centre_eV": -6.05, "lower_mark_eV": -6.8, "upper_mark_eV": -5.5}, "F 2p": {"electrons_per_atom": 5.8, "centre_eV": -10.06, "lower_mark_eV": -10.1, "upper_mark_eV": -10.0}}, "states_at_the_fermi_level_per_eV_per_atom": 0.18, "mean_states_per_eV_per_atom_in_ranges_from_the_fermi_level": {"−1.5 to 0 eV": 0.056, "−0.3 to 0 eV": 0.15, "0 to 0.3 eV": 0.22, "0 to 1.5 eV": 0.37}, "shares_at_the_fermi_level_percent": {"Ca 3d": 92, "O 2p": 3, "F 2p": 1, "the rest": 5}, "states_at_the_fermi_level_per_eV_per_atom_of_its_element": {"Ca 3d": 0.33, "O 2p": 0.013, "F 2p": 0.011}}, "ground_state": {"method": "r²SCAN", "program": "our DFT code", "energy_above_hull_meV_per_atom": 113, "magnetic_order": "none"}, "notes_on_the_results": {"notes": ["What a shell has below the lowest energy that is counted, as in the 2s bands of N, O and F, is left out, so its count can be short. That limit may run through a band here, so the marks and centres of F 2p may depend on it.", "Within 1.5 eV of the Fermi level the density of states, per eV and atom and averaged over about 0.1 eV, is highest (0.68) at the upper end of that range. Unaveraged, it is under 0.002, as in a gap or a very light band, from about −5.24 to −0.79 eV.", "The remaining notes are on the crystal's structure and ground state.", "The ground state's Fermi level lies about 0.8 eV above a gap of about 4.4 eV, with 1 electron between them for every 12 atoms."]}, "run_times": {"this_property": ["Our DFT code, r²SCAN single point with density of states, 2 runs (12 atoms, 7×7×7 k-mesh, 2,352-point k-mesh for the density of states): 34 to 37 s each on 16 vCPUs (AMD EPYC).", "Of these, the runs added for the analysis of the shells (methods run: r²SCAN) used 9.9 vCPU-minutes.", "Of these, the runs added for the analysis of the Fermi level (methods run: r²SCAN) used 9.1 vCPU-minutes.", "A calculation may also rest on runs that weren't added for it."]}}